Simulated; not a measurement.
{"formula": "SrCa3S4", "space_group": "P4/mmm", "property": "band gap under pressure", "method": {"name": "r²SCAN, from cells of slightly less and more volume with the shape and atoms relaxed, at 0 K", "program": "dft", "known_error": "In our tests of r²SCAN on nine mostly stiff crystals without moments, the gap's dE/d ln V was on average 1.0 eV from the measured one and its dE/dP 7 meV per GPa, though a soft crystal's error per GPa can be many times that."}, "notes": ["The remaining notes are on the crystal's structure and ground state.", "The gap in r²SCAN is typically 20 to 30% too narrow, by our tests."], "caution": "The crystal's structure or ground state is in some doubt; see the notes after the results.", "structure": {"cell": {"a": 4.1, "c": 11.565}, "sites": [["Sr", "1a", 0, 0, 0], ["Ca", "1b", 0, 0, 0.5], ["Ca", "2h", 0.5, 0.5, 0.2545], ["S", "1c", 0.5, 0.5, 0], ["S", "1d", 0.5, 0.5, 0.5], ["S", "2g", 0, 0, 0.2566]], "relaxed_in": "r²SCAN", "starting_structure": "a calculated one from the Open Quantum Materials Database"}, "values": {"gap_slope_with_pressure_meV_per_GPa": -37.8, "gap_slope_with_log_volume_eV": 2.21, "least_direct_gap_slope_with_log_volume_eV": 2.21, "hydrostatic_bulk_modulus_GPa": 58.5}, "ground_state": {"method": "r²SCAN", "program": "dft", "energy_above_hull_meV_per_atom": 21, "band_gap_eV": 2.83, "magnetic_order": "none"}, "notes_on_the_results": {"notes": ["With 2% less and more volume (steps of 0.02 in ln V), and the shape and atoms relaxed, the pressure changes by +1.22 and −1.12 GPa, which is a bulk modulus of 58.5 GPa. Each 1% of volume changes a by 0.33% and c by 0.33%.", "The r²SCAN gap changes by −46 meV when squeezed and by +43 meV when stretched, so dE/d ln V is 2.21 eV and dE/dP is −37.8 meV per GPa.", "The gap stays direct, so the least direct gap has nearly the same slope.", "The remaining notes are on the crystal's structure and ground state.", "Another structure of this formula, one from Alexandria in space group Cmmm, lies 6 meV per atom below the crystal."]}, "run_times": {"this_property": ["r²SCAN relaxation in a fixed cell, 5 runs (8 atoms, 196 k-points): from 12 s (1 step) to 17 s (3 steps) on 4 vCPUs, summing to 72 s.", "r²SCAN single point with band energies, 3 runs (8 atoms, 50 k-points, bands at 30 k-points): 9 to 11 s each on 4 vCPUs, summing to 30 s.", "Together these used 6.8 vCPU-minutes."]}}